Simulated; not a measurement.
{"formula": "Rb3Tl2I5", "space_group": "C2/m", "property": "point defect", "of": {"defect": "F on I's site", "site": ["I", "4i", 0.1962, 0, 0.3111]}, "method": {"name": "r²SCAN+rVV10 supercell at one k-point, searched from several starting structures in PBEsol, corrected for its size, and set against HSE06's band edges", "program": "VASP 6.6.1, with our DFT code for the band edges and the permittivity, and pydefect 0.10.1 for the correction"}, "notes": ["Charges from +2 to −2 were calculated, in a supercell of 50 atoms whose images lie 12.4 Å apart. There, at one mean-value k-point, away from Γ, VASP relaxed 21 defect structures with PBEsol, and then, with r²SCAN+rVV10, the best at each charge that the defect held. A relaxation stops, often at its first step in the second functional, once it is predicted to gain under 4 meV more in the first or 8 meV in the second, and that gain is counted. One that runs out of steps may have up to 50 meV left. The size correction (after Kumagai and Oba) uses a static permittivity of 6.9 to 8.9 by axis. Of three sites it is on the one that is lowest at a charge of 0, by 0.03 and 0.07 eV in PBEsol. Its other charges were started only there, and on another site its levels may differ.", "F₂ and I₂ are taken as no richer than at 1000 K and 1 bar, and all else is at 0 K.", "The remaining notes are on the crystal's structure and ground state.", "Without spin–orbit coupling, the gap in r²SCAN+rVV10 of a halide of Tl or Pb is typically about 10% too narrow.", "With spin–orbit coupling a gap in r²SCAN+rVV10 is usually too narrow, so it needn't be nearer the real one than the gap without."], "caution": "Some of these results are doubtful; see the notes after them.", "structure": {"cell": {"a": 16.777, "b": 5.072, "c": 12.377, "beta": 119.38}, "sites": [["Rb", "2a", 0, 0, 0], ["Rb", "4i", 0.2038, 0, 0.7958], ["Tl", "4i", 0.4021, 0, 0.5961], ["I", "2c", 0, 0, 0.5], ["I", "4i", 0.1962, 0, 0.3111], ["I", "4i", 0.402, 0, 0.1075]], "relaxed_in": "r²SCAN+rVV10", "starting_structure": "a calculated one from the Alexandria database"}, "values": {"host_band_gap_eV": 3.81, "stable_charges": [0], "further_charges_may_be_stable": true, "transition_levels": [], "formation_energy_with_fermi_level_at_valence_band_top_eV": {"0": 0.71}, "formation_energy_with_fermi_level_in_mid_gap_eV": 0.71, "growth_for_these_energies": {"favours_the_defect": "most", "chemical_potentials_from_elements_at_0_K_eV": {"F": -3.48, "I": -1.06}, "in_equilibrium_with": ["the phases into which the crystal would decompose, in its place", "solid RbI from the Materials Project", "solid Rb₂IF from Alexandria"]}}, "ground_state": {"method": "r²SCAN+rVV10", "program": "our DFT code", "energy_above_hull_meV_per_atom": 13, "magnetic_order": "none"}, "notes_on_the_results": {"notes": ["Aligned by the mean electrostatic potential, HSE06's valence-band top lies 0.22 eV below r²SCAN+rVV10's, and its conduction-band bottom 0.19 eV above r²SCAN+rVV10's, whose gap is 3.40 eV with the supercell's settings. These values leave out spin–orbit coupling, which narrows the ground state's gap by 0.44 eV. Unless it is said below, a deep level stays put while those edges move, so its depth changes by that edge's shift.", "At a charge of 0, it has 3 Rb at 2.65 Å, where I had 3 Tl at 3.52 Å and 3 Rb at 3.63 Å (of which 3 Tl are now 4.32 to 4.42 Å away), and lies 1.3 Å off the site. At a charge of −1, with one unpaired electron and 78% of the atoms' spin on three Tl, it has 1 Tl at 2.56 Å and 3 Rb at 2.72 Å, where I had 3 Tl at 3.52 Å and 3 Rb at 3.63 Å (of which 2 Tl are now 4.38 Å away), and lies 1.3 Å off the site, and one Tl atom has moved 1.9 Å towards the defect's site. At a charge of −2, with two unpaired electrons and 77% of the atoms' spin on three Tl, it has 1 Tl at 2.53 Å and 3 Rb at 2.67 Å, where I had 3 Tl at 3.52 Å and 3 Rb at 3.63 Å (of which 2 Tl are now 4.54 Å away), and lies 1.7 Å off the site, and one Tl atom has moved 2.6 Å towards the defect's site. At a charge of +1 the defect has the localised hole. 36% of its orbital is on one Tl, with 57% in all on six I nearby. The Tl's 6 bonds to I, of 3.45 to 3.58 Å, shorten by between 0.23 and 0.29 Å.", "These energies put the crystal 13 meV per atom above its competing phases of other formulas, which is within the functional's error, so it is taken as level with them, which narrows the chemical potentials' range or fixes them.", "The following capture's numbers are only for information, and aren't settled, since the energy of one of its two charges isn't. At a charge of −1 the defect can capture a hole from the valence-band top, which frees 3.16 eV. The atoms then rearrange, by 29.7 amu^½ Å in mass-weighted distance, and give 0.83 eV to phonons, so the emission peaks at 2.33 eV. Of that relaxation, 0.22 eV is the correction for the cell's size, mostly for the ions' polarisation beyond it. The motion and its forces are only those within the cell. An atom moves by 1.5 Å or more, so that distance is too long if a like site lies nearer. By the forces that set off that motion, the phonons' mean energy is 10 meV, and so the Huang–Rhys factor is 85. That makes the band 0.21 eV wide at half its height in the cold, and 0.49 eV at 300 K. The two states' parabolas cross 1.6 eV up, which is the classical barrier to capture without light. Any error in HSE06's gap passes into these energies.", "At a charge of −2 at least one starting structure didn't settle, or rearranged the whole cell, and is left out. The spin isn't settled, since with no unpaired electrons the charge of −2 lies only about 0.10 eV higher than with two.", "At a charge of −1, but for the move of the conduction-band bottom to HSE06's, electrons are bound hardly more deeply than in the perfect crystal, if at all, and may lie on the host. So that charge isn't counted. A hole traps itself beside it by 0.50 eV, and in the perfect crystal by 0.43 eV, so the defect hardly binds it, and the energy and levels at a charge of +1 aren't counted. Whether a charge more negative than 0 is stable isn't known, since that turns on an energy that this method can't give.", "These numbers aren't settled, and are only for information. With the Fermi level at the valence-band top, the formation energy came out at 0.21 eV at a charge of +1, 3.87 eV at −1 and 7.42 eV at −2. A localised carrier's energy is from an orbital of the distorted cell without it, and moves with its band edge from r²SCAN to HSE06. Counted from the valence-band top, the runs put the level (+1/0) at 0.50 eV, the level (0/−1) at 3.16 eV and the level (−1/−2) at 3.55 eV.", "Each charge's spin was chosen at a k-point that splits degenerate levels, and in PBEsol unless another came close there, so a higher one may be the true one. An electron that might trap itself beside it wasn't sought. Only the nearest neighbours are listed, so longer bonds may be left out. In such a compound of Tl, HSE06's gap may be too wide as well as too narrow, and the levels' depths err with it. The edges' error also passes into the formation energies of charged states, and of those with a shallow or localised carrier."], "on_the_method": {"known_error": "This sort of defect wasn't checked systematically, but donors' levels deeper than 0.1 eV were 0.4 eV from measured ones on average, and anion vacancies' 0.6 eV; formation energies were 0.5 eV off for Schottky and Frenkel pairs, nearly all in halides, and a like calculation of neutral oxygen vacancies was 0.8 eV off."}}, "run_times": {"this_property": ["Our DFT code, r²SCAN single point, 2 runs (10 atoms): 10 s (20 k-points) and 22 s (108 k-points) on 4 vCPUs (Intel Xeon).", "Our DFT code, r²SCAN single point with band energies (10 atoms, 20 k-points, bands at 62 k-points): 12 s on 16 vCPUs (Intel Xeon).", "Our DFT code, r²SCAN single point with band energies, 2 runs (10 atoms): 16 s (54 k-points, bands at 4 k-points) and 44 s (20 k-points, bands at 44 k-points) on 4 vCPUs (Intel Xeon).", "Our DFT code, HSE06 single point with band energies (10 atoms, 16 k-points, bands at 4 k-points): 77 s on 16 vCPUs (AMD EPYC).", "Our DFT code, r²SCAN DFPT Γ-point phonons, permittivity and Born charges with their ground state (10 atoms, 20 k-points, further k-points of its own for the field's response): 71 s on 16 vCPUs (Intel Xeon).", "pydefect, finite-size charge corrections, 22 runs: 2 to 5 s each on 4 vCPUs, summing to 60 s.", "Its runs, timed or not, include those on the perfect crystal, and any on an element, but not those behind its hull of competing phases."]}}